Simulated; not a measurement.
{"material": "amorphous Mg₀.₆Sc₀.₄O₁.₂ on 4H-SiC", "family": "amorphous insulators on GaN and silicon carbide", "design": {"channel": "4H-SiC", "host": "Mg", "guest": "Sc", "share": 0.4, "nitrogen": 0}, "what": "one cell of amorphous Mg₀.₆Sc₀.₄O₁.₂", "formula": "Mg33Sc22O66", "method": "Quenched from the melt with the learned potential PET-MAD, which also gave the vibrations, and relaxed with its cell in r²SCAN (our DFT code). The gap with vibrations is from one snapshot, so its difference from the gap at rest is noisy. A gap is at Γ. It passes over one filled level for every 20 anions, and up to as many empty ones that are spread over fewer than ten atoms. The optical permittivity is from r²SCAN in VASP.", "check_against_measurements": {"summary": "Barriers for holes were compared with 18 photoemission values from three groups, mostly of simple oxides on GaN. A change of insulator within one group's values was 0.63 eV off, against 1.03 eV for predicting no change, but among the metal oxides alone it was hardly better than predicting no change. Barriers for electrons failed the same check (1.6 eV off, no better than no change), and oxynitrides, the interface's own dipole and the other properties are unchecked.", "properties": {"barrier for holes": {"bar": "missed, with an error in a change of 0.63 eV, where 0.5 was allowed and predicting no change gives 1.03", "least_change_taken_as_resolved": "0.65 eV"}}, "failed": {"barrier for electrons": "an error in a change of 1.63 eV, against a bar of 0.50 and 1.60 for predicting no change"}}, "known_limit": "Against 12 measured cases on GaN and SiC, ten of this method's conduction edges were within about 0.8 eV, as often high as low. MgO's was about 3 eV too low, and that of an oxide of Al and Ti 1.5 eV too high. So a change in the barrier for electrons between insulators was no better than predicting none.", "caveats": ["By our own rule, a cell is partly crystallised if its cations' strongest Bragg peak is over half a perfect crystal's. Glassy ones have 0.15 to 0.4 of it, and some lie between.", "The hybrid's gaps of these glasses can miss those of real films by about 2 eV either way. Silica's is 9.9 eV against a measured 8.9 (Afanas'ev and Stesmans, 2000), and MgO's barriers on GaN are 2.3 eV for holes and 0.1 for electrons, against a measured 1.2 and 2.8 (Supardan and colleagues, 2019)."], "quench_ps": 14.4, "partly_crystallised": false, "density_g_cm3": 3.281, "optical_permittivity_zz": 3.46, "gap_ev": {"r2scan": 3.939, "hse06": 4.918, "dielectric_dependent_pbe0": 6.004, "dielectric_dependent_pbe0_with_vibrations": 5.544}, "cations": {"Mg": {"anions_around": 4.758, "median_bond_angstrom": 2.03}, "Sc": {"anions_around": 5.773, "median_bond_angstrom": 2.104}}, "largest_force_left_ev_angstrom": 0.042, "structure_from_learned_potential": {"lattice_angstrom": [[11.306, 0.0, 0.0], [0.0, 11.306, 0.0], [0.0, 0.0, 11.306]], "sites_fractional": [["O", 0.0526, 0.9058, 0.1113], ["Mg", 0.9076, 0.9362, 0.0184], ["O", 0.6604, 0.2227, 0.7722], ["O", 0.9174, 0.356, 0.9686], ["Mg", 0.4423, 0.1504, 0.6198], ["O", 0.2633, 0.3479, 0.1458], ["Mg", 0.9802, 0.1888, 0.9378], ["Sc", 0.783, 0.3628, 0.8353], ["O", 0.9411, 0.74, 0.9541], ["Mg", 0.1542, 0.1025, 0.4899], ["Sc", 0.848, 0.0204, 0.4503], ["O", 0.6882, 0.8578, 0.8073], ["O", 0.3067, 0.0435, 0.5662], ["Sc", 0.1545, 0.4166, 0.4619], ["O", 0.1215, 0.1646, 0.0607], ["O", 0.9031, 0.223, 0.768], ["O", 0.8602, 0.1079, 0.0371], ["O", 0.9445, 0.6758, 0.2012], ["Mg", 0.6643, 0.0472, 0.7804], ["Mg", 0.0806, 0.9238, 0.2816], ["O", 0.1171, 0.537, 0.3238], ["O", 0.6662, 0.3261, 0.9869], ["O", 0.3957, 0.2772, 0.7246], ["O", 0.1424, 0.7887, 0.691], ["O", 0.4234, 0.1727, 0.2294], ["Mg", 0.6322, 0.4979, 0.6457], ["Sc", 0.7969, 0.7172, 0.8551], ["Sc", 0.033, 0.3485, 0.7065], ["Mg", 0.4838, 0.7294, 0.2741], ["Mg", 0.9731, 0.6487, 0.3711], ["Sc", 0.3478, 0.8152, 0.0645], ["Mg", 0.7616, 0.8711, 0.6453], ["O", 0.7038, 0.5748, 0.5052], ["Mg", 0.985, 0.4963, 0.2088], ["Mg", 0.1195, 0.3554, 0.0328], ["Sc", 0.5289, 0.2981, 0.144], ["O", 0.2606, 0.0389, 0.8331], ["Mg", 0.5286, 0.8519, 0.742], ["O", 0.8766, 0.4936, 0.3606], ["Sc", 0.4525, 0.4612, 0.4082], ["O", 0.6057, 0.0315, 0.9484], ["O", 0.4979, 0.0255, 0.7301], ["O", 0.2023, 0.0573, 0.3033], ["Sc", 0.9681, 0.0645, 0.7065], ["O", 0.9464, 0.0476, 0.2981], ["Sc", 0.0568, 0.1692, 0.2289], ["O", 0.2484, 0.5985, 0.5092], ["Mg", 0.6161, 0.8618, 0.9941], ["O", 0.4447, 0.8464, 0.9025], ["Mg", 0.8648, 0.5069, 0.5446], ["Mg", 0.8042, 0.0568, 0.195], ["Sc", 0.3258, 0.5237, 0.1241], ["O", 0.7912, 0.2083, 0.4511], ["O", 0.9922, 0.6313, 0.5458], ["O", 0.3902, 0.5864, 0.2922], ["Mg", 0.0406, 0.82, 0.8298], ["Mg", 0.6977, 0.154, 0.0099], ["O", 0.602, 0.8341, 0.5731], ["O", 0.4356, 0.2124, 0.9774], ["O", 0.9019, 0.8032, 0.7197], ["O", 0.1875, 0.8066, 0.9388], ["O", 0.0142, 0.9951, 0.5404], ["O", 0.0884, 0.7905, 0.3921], ["Mg", 0.3806, 0.6574, 0.5979], ["Sc", 0.6352, 0.5263, 0.9937], ["O", 0.236, 0.7372, 0.182], ["O", 0.3818, 0.8114, 0.6651], ["O", 0.7921, 0.0444, 0.6433], ["Sc", 0.0035, 0.8092, 0.5612], ["Sc", 0.1332, 0.5945, 0.6623], ["O", 0.9877, 0.3767, 0.5366], ["Mg", 0.2567, 0.9306, 0.6879], ["Mg", 0.1565, 0.9901, 0.9858], ["Mg", 0.3531, 0.4357, 0.673], ["O", 0.659, 0.7117, 0.2925], ["O", 0.7038, 0.0135, 0.3341], ["O", 0.7766, 0.4014, 0.66], ["O", 0.0872, 0.5291, 0.0578], ["Sc", 0.2219, 0.6749, 0.3529], ["O", 0.6753, 0.6988, 0.9958], ["O", 0.4881, 0.4604, 0.0888], ["Mg", 0.3651, 0.0008, 0.2517], ["Mg", 0.9628, 0.5259, 0.9311], ["O", 0.9529, 0.3161, 0.2119], ["Mg", 0.9175, 0.3214, 0.3888], ["Sc", 0.3146, 0.7223, 0.8433], ["O", 0.4144, 0.8638, 0.3682], ["O", 0.0082, 0.9958, 0.8695], ["O", 0.3025, 0.5863, 0.7424], ["Sc", 0.5256, 0.3056, 0.8517], ["O", 0.5719, 0.4688, 0.8155], ["O", 0.7921, 0.5404, 0.876], ["O", 0.8356, 0.84, 0.4827], ["O", 0.4751, 0.5136, 0.5752], ["O", 0.5836, 0.3717, 0.3258], ["O", 0.5306, 0.1066, 0.4828], ["O", 0.6856, 0.2027, 0.1809], ["O", 0.1312, 0.2934, 0.8672], ["Mg", 0.8091, 0.3413, 0.1109], ["Mg", 0.6491, 0.8823, 0.2414], ["Mg", 0.6952, 0.7368, 0.4613], ["Mg", 0.3008, 0.1813, 0.082], ["O", 0.1061, 0.1712, 0.6549], ["O", 0.1887, 0.4076, 0.6392], ["O", 0.3576, 0.6433, 0.9972], ["O", 0.0214, 0.5169, 0.7712], ["O", 0.1174, 0.2534, 0.3801], ["O", 0.7484, 0.5083, 0.1409], ["O", 0.3272, 0.3515, 0.4365], ["Mg", 0.7727, 0.2279, 0.6285], ["Mg", 0.7105, 0.5171, 0.3201], ["O", 0.3202, 0.9986, 0.0689], ["Sc", 0.4302, 0.0323, 0.9098], ["Mg", 0.7814, 0.6968, 0.1424], ["Sc", 0.462, 0.938, 0.5175], ["Mg", 0.2866, 0.2471, 0.3103], ["Sc", 0.0751, 0.7252, 0.0874], ["Sc", 0.6339, 0.1818, 0.364], ["Sc", 0.2341, 0.2012, 0.7686], ["O", 0.7652, 0.8912, 0.1157], ["O", 0.5035, 0.8492, 0.1478]]}, "structure_after_r2scan": {"lattice_angstrom": [[11.397, -0.084, 0.044], [-0.084, 11.023, 0.194], [0.044, 0.194, 11.474]], "sites_fractional": [["O", 0.0543, 0.9075, 0.1092], ["Mg", 0.9109, 0.9351, 0.0195], ["O", 0.6563, 0.2313, 0.7646], ["O", 0.916, 0.356, 0.9659], ["Mg", 0.4378, 0.1541, 0.6144], ["O", 0.2588, 0.3418, 0.1525], ["Mg", 0.9819, 0.1879, 0.9351], ["Sc", 0.7831, 0.3644, 0.8353], ["O", 0.9386, 0.7421, 0.9576], ["Mg", 0.1449, 0.1087, 0.504], ["Sc", 0.8477, 0.0233, 0.4496], ["O", 0.6824, 0.8597, 0.8047], ["O", 0.3008, 0.0469, 0.5631], ["Sc", 0.1581, 0.4133, 0.4632], ["O", 0.121, 0.1661, 0.058], ["O", 0.8978, 0.2197, 0.7709], ["O", 0.8631, 0.1082, 0.0377], ["O", 0.9473, 0.6795, 0.2031], ["Mg", 0.6589, 0.0524, 0.7761], ["Mg", 0.0861, 0.925, 0.2748], ["O", 0.1217, 0.5392, 0.327], ["O", 0.6655, 0.324, 0.983], ["O", 0.3964, 0.2786, 0.7244], ["O", 0.1368, 0.7909, 0.6901], ["O", 0.4317, 0.1653, 0.2294], ["Mg", 0.6349, 0.502, 0.645], ["Sc", 0.7955, 0.7238, 0.8588], ["Sc", 0.0265, 0.3491, 0.707], ["Mg", 0.4838, 0.7271, 0.28], ["Mg", 0.9804, 0.65, 0.3709], ["Sc", 0.3469, 0.812, 0.0626], ["Mg", 0.7543, 0.8712, 0.644], ["O", 0.705, 0.5704, 0.4989], ["Mg", 0.99, 0.4976, 0.2116], ["Mg", 0.1196, 0.3567, 0.028], ["Sc", 0.5326, 0.2879, 0.1347], ["O", 0.2609, 0.0428, 0.8306], ["Mg", 0.5242, 0.8516, 0.7433], ["O", 0.8803, 0.4934, 0.3596], ["Sc", 0.4587, 0.4556, 0.4104], ["O", 0.6022, 0.0364, 0.9437], ["O", 0.4944, 0.0285, 0.7281], ["O", 0.2119, 0.0617, 0.2833], ["Sc", 0.9577, 0.0573, 0.7104], ["O", 0.9519, 0.0486, 0.2988], ["Sc", 0.0656, 0.1739, 0.2272], ["O", 0.253, 0.5972, 0.5109], ["Mg", 0.6125, 0.8639, 0.9914], ["O", 0.4438, 0.8429, 0.904], ["Mg", 0.8657, 0.5056, 0.5377], ["Mg", 0.8127, 0.0575, 0.1966], ["Sc", 0.3305, 0.5145, 0.1345], ["O", 0.7899, 0.2099, 0.4495], ["O", 0.9934, 0.6311, 0.5459], ["O", 0.3906, 0.5799, 0.2935], ["Mg", 0.0409, 0.8193, 0.8311], ["Mg", 0.7028, 0.1484, 0.0109], ["O", 0.5942, 0.8258, 0.5741], ["O", 0.4327, 0.2165, 0.9792], ["O", 0.901, 0.8187, 0.7226], ["O", 0.1871, 0.8026, 0.9372], ["O", 0.0062, 0.0007, 0.5413], ["O", 0.0918, 0.7959, 0.3948], ["Mg", 0.3858, 0.6625, 0.5956], ["Sc", 0.6378, 0.5249, 0.9958], ["O", 0.2347, 0.7441, 0.1849], ["O", 0.3775, 0.8157, 0.668], ["O", 0.7857, 0.0478, 0.6413], ["Sc", 0.9995, 0.812, 0.562], ["Sc", 0.1355, 0.598, 0.6606], ["O", 0.989, 0.3727, 0.5358], ["Mg", 0.2533, 0.9342, 0.6915], ["Mg", 0.1567, 0.9923, 0.983], ["Mg", 0.35, 0.4364, 0.6632], ["O", 0.6566, 0.7115, 0.2925], ["O", 0.7072, 0.0094, 0.3334], ["O", 0.7836, 0.4088, 0.6627], ["O", 0.0831, 0.5304, 0.058], ["Sc", 0.2283, 0.6837, 0.3571], ["O", 0.6758, 0.7014, 0.9982], ["O", 0.4919, 0.4572, 0.0932], ["Mg", 0.3711, 0.9883, 0.2434], ["Mg", 0.9622, 0.5299, 0.9304], ["O", 0.9558, 0.3165, 0.2124], ["Mg", 0.9228, 0.3189, 0.3879], ["Sc", 0.3144, 0.7138, 0.8486], ["O", 0.4, 0.8452, 0.3792], ["O", 0.0091, 0.9966, 0.8722], ["O", 0.3038, 0.5851, 0.7396], ["Sc", 0.5248, 0.31, 0.8478], ["O", 0.5761, 0.4781, 0.815], ["O", 0.7926, 0.5449, 0.8769], ["O", 0.8321, 0.8391, 0.4885], ["O", 0.4784, 0.5148, 0.5727], ["O", 0.588, 0.368, 0.3311], ["O", 0.5265, 0.1032, 0.4803], ["O", 0.6901, 0.2005, 0.179], ["O", 0.1265, 0.2964, 0.8648], ["Mg", 0.8146, 0.3394, 0.1102], ["Mg", 0.65, 0.8837, 0.236], ["Mg", 0.6922, 0.7377, 0.4589], ["Mg", 0.299, 0.1773, 0.0879], ["O", 0.0986, 0.1666, 0.6633], ["O", 0.1873, 0.3994, 0.6405], ["O", 0.3522, 0.6358, 0.0027], ["O", 0.0246, 0.5204, 0.7728], ["O", 0.1195, 0.2489, 0.3846], ["O", 0.7508, 0.5065, 0.1404], ["O", 0.332, 0.3418, 0.442], ["Mg", 0.773, 0.2333, 0.626], ["Mg", 0.7144, 0.5132, 0.3199], ["O", 0.3198, 0.9966, 0.0616], ["Sc", 0.4262, 0.037, 0.906], ["Mg", 0.7857, 0.6972, 0.1407], ["Sc", 0.4534, 0.9339, 0.5191], ["Mg", 0.2938, 0.2305, 0.3192], ["Sc", 0.0778, 0.7248, 0.0875], ["Sc", 0.6341, 0.1806, 0.3616], ["Sc", 0.2292, 0.2102, 0.7655], ["O", 0.7645, 0.8921, 0.1132], ["O", 0.4961, 0.8565, 0.1563]]}, "run_times": ["r²SCAN and HSE06 on the channel's crystal in our DFT code (8 atoms): 8 s on 16 vCPUs (Intel Xeon).", "melt, quench and vibrations of the glass with PET-MAD, 6 runs (121 atoms): 1,260 to 1,463 s each on 4 vCPUs (Intel Xeon).", "r²SCAN relaxation of the glass in our DFT code, 6 runs (121 atoms): 121 to 938 s each on 16 vCPUs (AMD EPYC).", "levels of the glass in our DFT code, once with HSE06 and twice with dielectric-dependent PBE0, 6 runs (121 atoms): 305 to 726 s each on 16 vCPUs (AMD EPYC, Intel Xeon).", "melt and quench of the insulator on the channel with PET-MAD, 10 runs (290 atoms): 762 to 1,792 s each on 16 vCPUs (AMD EPYC, Intel Xeon).", "r²SCAN relaxation of the stack in our DFT code, 10 runs (386 atoms): 202 to 842 s each on 16 vCPUs (AMD EPYC, Intel Xeon)."]}